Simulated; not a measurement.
{"material": "amorphous Al₈₄Si₁₆ oxide", "family": "amorphous high-κ oxides", "design": {"base": "Al", "second": "Si", "second_percent": 16, "third": null, "third_percent": 0, "fourth": null, "fourth_percent": 0, "nitrogen": 0}, "nominal_atomic_percent": {"Al": 32.56, "O": 61.24, "Si": 6.2}, "method": "One cell of this glass, which learned potentials quenched from the melt and DFT then relaxed. One cell's values scatter about the glass's. Springs kept the hot anions from pairing. So fast a quench leaves more disorder than a real glass has, and the composition may really crystallise or unmix. VASP then calculated the cells in r²SCAN+rVV10 at one k-point, without spin. A learned potential proposes how the ions follow a strain or a field, and directions in which it slides are pinned. That can leave one cell's modulus a fifth too high. The moduli are Voigt's averages, an upper bound. Neighbours are counted within 1.32 times the cation's usual distance to its three nearest anions, and their means are over the cations. The mean bond length averages each kind of bond's median. The formation energy is from the elements' crystals and molecules, with no correction. The electrons' responses are plain r²SCAN's. The spectrum is of independent electrons on a finer mesh, with the empty bands raised by HSE06's shift. Tauc's line is fitted where α is 30,000 to 200,000 per cm, and no gap is given where it ends well below the cells' lowest transitions. The index is at 633 nm, from ε∞ in a finite field, with that spectrum's dispersion.", "check_against_measurements": {"summary": "Against measurements on dense films and bulk glasses of oxides and oxynitrides, this method's mean error, and its root-mean-square error in a change, were: density 1% low and 5% (45 cases); Young's modulus 18% low and 21% (29 cases); index 1% high and 3% (34 cases); dielectric constant κ 3% low and 37% (76 cases); Tauc gap 13% low and 23% (31 cases, and 1 with no value). Over amorphous materials of all sorts, they were 1% high and 2% for 50 bond lengths, and 1% high and 13% for 53 coordination numbers. No formation energy or thermal conductivity was compared.", "properties": {"density": {"bar": "met", "least_change_taken_as_resolved": "12%"}, "Young's modulus": {"bar": "missed, with an error in a change of 21% (23% among films), against a bar of 11% and 64% for predicting no change", "least_change_taken_as_resolved": "26%"}, "refractive index": {"bar": "missed, with an error in a change of 4.1% among films, against a bar of 3.5% and 19% for predicting no change", "least_change_taken_as_resolved": "7%"}, "dielectric constant κ": {"bar": "missed, with an error in a change of 37% (45% among films), against a bar of 15% and 90% for predicting no change", "least_change_taken_as_resolved": "57%"}, "Tauc gap": {"bar": "missed, with an error in a change of 23%, against a bar of 9% and 39% for predicting no change", "least_change_taken_as_resolved": "26%"}, "mean bond length": {"bar": "missed, with an error in a change of 2.7% among films, against a bar of 2% and 22% for predicting no change", "least_change_taken_as_resolved": "4%"}, "mean coordination number": {"bar": "missed, with an error in a change of 13% (15% among films), against a bar of 10% and 69% for predicting no change", "least_change_taken_as_resolved": "17%"}}}, "atoms_in_the_cell": {"Al": 32, "O": 60, "Si": 6}, "density_g_per_cm3": 2.943, "youngs_modulus_gpa": 119.435, "mean_coordination": 4.5, "mean_bond_length_angstrom": 1.778, "formation_energy_ev_per_atom": -3.148, "static_dielectric_constant": 7.752, "refractive_index": 1.626, "tauc_gap_ev": 5.816, "bulk_modulus_gpa": 100.595, "shear_modulus_gpa": 45.862, "electronic_dielectric_constant": 2.608, "hse06_gap_between_levels_at_gamma_ev": 5.43, "failures": [], "structure_from_the_learned_potential": {"cubic_cell_side_angstrom": 10.41, "positions_angstrom": {"Al": [[3.261, 0.938, 5.266], [9.992, 5.873, 1.819], [2.535, 1.835, 10.295], [5.393, 3.848, 0.393], [8.22, 4.782, 10.077], [3.737, 2.025, 2.61], [2.646, 9.145, 6.82], [7.854, 5.865, 7.562], [7.939, 1.942, 10.213], [2.457, 4.459, 1.756], [4.464, 9.843, 1.116], [9.097, 7.554, 9.672], [2.291, 6.442, 7.087], [3.957, 7.195, 1.163], [7.607, 3.852, 2.287], [1.839, 3.478, 6.503], [4.203, 2.919, 7.524], [6.356, 4.33, 5.526], [5.932, 10.215, 6.245], [1.29, 5.043, 4.245], [5.935, 8.005, 3.294], [4.724, 5.087, 3.414], [0.363, 0.911, 6.648], [6.562, 1.878, 4.221], [7.191, 2.68, 7.453], [5.301, 1.094, 9.18], [10.132, 7.369, 6.201], [8.784, 0.897, 2.344], [7.054, 9.348, 0.42], [5.719, 6.465, 9.206], [8.503, 10.158, 8.179], [8.574, 6.043, 4.315]], "O": [[3.797, 1.096, 1.098], [4.724, 4.932, 9.536], [5.812, 1.222, 7.469], [9.547, 5.92, 0.135], [10.095, 7.427, 2.625], [7.691, 5.509, 5.769], [1.342, 7.844, 6.548], [1.048, 3.233, 4.551], [8.009, 4.154, 8.301], [0.154, 8.543, 9.902], [5.17, 7.552, 10.362], [8.711, 9.767, 3.243], [8.685, 3.277, 0.604], [9.285, 6.918, 7.71], [4.432, 3.653, 1.87], [9.425, 0.687, 5.548], [2.093, 2.738, 2.128], [9.111, 8.431, 5.292], [6.787, 4.716, 0.935], [7.918, 8.962, 9.27], [5.7, 3.779, 7.154], [7.567, 9.69, 6.763], [5.951, 9.31, 2.068], [3.311, 2.493, 6.081], [5.571, 10.103, 10.105], [3.76, 1.842, 8.94], [5.69, 8.155, 5.086], [8.131, 1.467, 8.522], [7.467, 6.3, 9.348], [2.439, 1.09, 3.709], [1.252, 0.691, 10.121], [0.899, 5.015, 2.436], [2.967, 4.104, 7.952], [2.995, 4.939, 3.492], [5.021, 5.595, 5.232], [7.619, 7.38, 3.46], [10.219, 6.051, 4.947], [8.207, 8.168, 1.085], [10.299, 1.516, 2.755], [4.822, 1.659, 3.983], [6.172, 2.411, 10.049], [0.645, 2.495, 7.205], [4.187, 10.05, 6.109], [6.273, 4.143, 3.691], [8.103, 0.483, 0.761], [3.005, 5.796, 0.708], [8.741, 5.035, 2.869], [3.275, 8.713, 1.546], [6.041, 6.689, 7.419], [2.392, 9.401, 8.524], [4.956, 6.681, 2.638], [7.253, 2.726, 5.632], [7.583, 2.125, 2.81], [3.716, 7.469, 6.683], [2.273, 6.258, 8.795], [10.274, 10.221, 8.01], [1.813, 0.124, 6.036], [2.369, 3.661, 10.354], [1.906, 5.175, 5.955], [6.891, 0.169, 4.732]], "Si": [[8.423, 9.899, 5.214], [1.194, 2.128, 3.361], [0.991, 9.744, 9.255], [2.956, 4.961, 9.464], [8.754, 8.254, 2.594], [5.135, 6.992, 6.07]]}}, "structure_relaxed_by_dft": {"cubic_cell_side_angstrom": 10.397, "positions_angstrom": {"Al": [[3.265, 0.937, 5.258], [9.985, 5.861, 1.819], [2.531, 1.839, 10.305], [5.385, 3.844, 0.389], [8.214, 4.778, 10.064], [3.735, 2.022, 2.612], [2.649, 9.136, 6.807], [7.847, 5.864, 7.553], [7.948, 1.945, 10.184], [2.456, 4.443, 1.755], [4.465, 9.828, 1.111], [9.082, 7.543, 9.666], [2.285, 6.436, 7.081], [3.938, 7.191, 1.166], [7.605, 3.849, 2.283], [1.827, 3.478, 6.503], [4.192, 2.926, 7.523], [6.352, 4.327, 5.52], [5.926, 10.208, 6.241], [1.285, 5.032, 4.243], [5.921, 7.996, 3.285], [4.719, 5.077, 3.406], [0.364, 0.915, 6.644], [6.551, 1.888, 4.219], [7.188, 2.677, 7.441], [5.293, 1.098, 9.169], [10.123, 7.359, 6.194], [8.761, 0.895, 2.339], [7.051, 9.342, 0.41], [5.712, 6.466, 9.196], [8.502, 10.139, 8.157], [8.569, 6.058, 4.315]], "O": [[3.809, 1.096, 1.098], [4.72, 4.929, 9.52], [5.804, 1.224, 7.459], [9.537, 5.912, 0.138], [10.086, 7.416, 2.622], [7.682, 5.511, 5.762], [1.341, 7.844, 6.538], [1.043, 3.222, 4.547], [7.996, 4.149, 8.289], [0.161, 8.523, 9.897], [5.149, 7.549, 10.349], [8.689, 9.752, 3.24], [8.684, 3.277, 0.606], [9.28, 6.912, 7.705], [4.422, 3.648, 1.865], [9.425, 0.659, 5.543], [2.088, 2.717, 2.114], [9.07, 8.382, 5.271], [6.78, 4.712, 0.933], [7.912, 8.952, 9.251], [5.69, 3.775, 7.142], [7.555, 9.669, 6.749], [5.949, 9.302, 2.062], [3.296, 2.486, 6.088], [5.566, 10.091, 10.087], [3.757, 1.858, 8.943], [5.686, 8.143, 5.071], [8.128, 1.461, 8.498], [7.461, 6.295, 9.336], [2.435, 1.084, 3.706], [1.253, 0.688, 10.122], [0.901, 4.998, 2.433], [2.954, 4.109, 7.945], [2.994, 4.907, 3.499], [5.014, 5.586, 5.224], [7.598, 7.363, 3.435], [10.217, 6.041, 4.938], [8.202, 8.156, 1.068], [10.277, 1.511, 2.742], [4.81, 1.658, 3.993], [6.178, 2.415, 10.026], [0.622, 2.502, 7.207], [4.185, 10.033, 6.097], [6.264, 4.132, 3.685], [8.089, 0.488, 0.755], [3.002, 5.787, 0.712], [8.731, 5.037, 2.873], [3.268, 8.712, 1.557], [6.037, 6.687, 7.411], [2.405, 9.391, 8.517], [4.94, 6.672, 2.633], [7.254, 2.725, 5.625], [7.571, 2.126, 2.808], [3.71, 7.462, 6.678], [2.248, 6.26, 8.791], [10.272, 10.203, 8.001], [1.815, 0.133, 6.033], [2.362, 3.661, 10.346], [1.903, 5.168, 5.949], [6.88, 0.177, 4.723]], "Si": [[8.406, 9.871, 5.195], [1.186, 2.113, 3.354], [0.999, 9.727, 9.251], [2.945, 4.966, 9.458], [8.742, 8.241, 2.582], [5.131, 6.985, 6.06]]}}, "run_times": ["melt and quench on the learned potential PET-MAD-S 1.6, 6 runs (98 atoms): 2,680 to 3,537 s each on 4 vCPUs (Intel Xeon).", "r²SCAN+rVV10 relaxation in VASP, 6 runs (98 atoms): 177 to 312 s each on 16 vCPUs (AMD EPYC, Intel Xeon).", "r²SCAN response to a field in VASP, 4 runs (98 atoms): 409 to 612 s each on 16 vCPUs (AMD EPYC, Intel Xeon).", "r²SCAN+rVV10 force constants in VASP, 4 runs (98 atoms): 365 to 500 s each on 16 vCPUs (AMD EPYC, Intel Xeon).", "r²SCAN+rVV10 elastic constants in VASP, 6 runs (98 atoms): 438 to 935 s each on 16 vCPUs (AMD EPYC, Intel Xeon).", "HSE06 levels in VASP, 4 runs (98 atoms): 93 to 107 s each on 16 vCPUs (AMD EPYC).", "r²SCAN optical spectrum in VASP, 4 runs (98 atoms): 252 to 615 s each on 16 vCPUs (AMD EPYC, Intel Xeon)."]}